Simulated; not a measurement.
{"formula": "Ca3Ag2F8", "space_group": "P2/m", "property": "band gap", "method": {"name": "HSE06, without phonons or spin–orbit coupling, but for the values that name the coupling", "program": "dft"}, "notes": ["Coordinates of k are in the reciprocal axes of the conventional cell."], "caution": "The crystal's structure or ground state is in some doubt; see the notes after the results.", "values": {"band_gap_eV": 4.05, "gap_type": "indirect", "valence_top_at": "zone-boundary point k = (0, 0.5, 0)", "conduction_bottom_at": "Γ", "least_direct_gap_eV": 4.2, "least_direct_gap_at": "Γ", "band_gap_with_spin_orbit_eV": 4.0}, "structure": {"cell": {"a": 6.743, "b": 3.617, "c": 11.989, "beta": 126.42}, "sites": [["Ag", "2m", 0.2427, 0, 0.6221], ["Ca", "1a", 0, 0, 0], ["Ca", "2n", 0.2108, 0.5, 0.3151], ["F", "2m", 0.0171, 0, 0.3229], ["F", "2m", 0.313, 0, 0.2316], ["F", "2n", 0.0833, 0.5, 0.9201], ["F", "2n", 0.3637, 0.5, 0.5464]], "relaxed_in": "r²SCAN", "starting_structure": "a calculated one from the Alexandria database"}, "ground_state": {"method": "r²SCAN", "program": "dft", "energy_above_hull_meV_per_atom": 106, "band_gap_eV": 2.65, "magnetic_order": "none"}, "notes_on_the_results": {"notes": ["The gap with spin–orbit coupling is HSE06's, less the 0.05 eV that the coupling takes from the gap in r²SCAN on this structure.", "The remaining notes are on the crystal's structure and ground state.", "The crystal's relaxation moved far from the starting structure."], "on_the_method": {"known_error": "In our tests on ten ionic halides to which it gave 4 to 6 eV, HSE06 was 1.1 to 2.6 eV narrower than the measured band gap."}}, "run_times": {"this_property": ["HSE06 single point with band energies (13 atoms, 48 k-points, bands at 4 k-points): 17 s on 16 vCPUs (AMD EPYC).", "r²SCAN+SOC single point with band energies (13 atoms, 40 k-points, with a search for the band edges over many further k-points): 16 s on 16 vCPUs (AMD EPYC).", "Together these used 8.8 vCPU-minutes.", "Of these, the runs added for a study of the band edges with spin–orbit coupling (methods run: r²SCAN+SOC) used 4.3 vCPU-minutes.", "A calculation may also rest on runs that weren't added for it."]}}